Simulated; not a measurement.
{"formula": "SrRuTaO6", "space_group": "P312", "property": "altermagnetism and spin splitting", "method": {"name": "r²SCAN", "program": "dft", "known_error": "Its classing of a given order agreed with a second analysis for all 137 antiferromagnets in our tests, so it is as sure as the calculated order and structure."}, "notes": ["These values belong to the calculated collinear order, which may well not be the real one, and another order would have others.", "The values leave out spin–orbit coupling.", "The remaining notes are on the crystal's structure and ground state.", "The magnetic orders were compared without spin–orbit coupling, which is strong on Ru, and can change which is lowest.", "r²SCAN can choose the wrong magnetic order, or give one to a crystal that really has none."], "caution": "The crystal's structure or ground state is in some doubt; see the notes after the results.", "values": {"is_altermagnet": false, "largest_spin_moment_within_a_sphere_μB": 1.61}, "structure": {"cell": {"a": 5.239, "c": 5.355}, "sites": [["Sr", "1a", 0, 0, 0], ["Ru", "1d", "1/3", "2/3", 0.5], ["Ta", "1f", "2/3", "1/3", 0.5], ["O", "6l", 0.0046, 0.3794, 0.297]], "relaxed_in": "r²SCAN", "starting_structure": "a calculated one from the Alexandria database"}, "ground_state": {"method": "r²SCAN", "program": "dft", "energy_above_hull_meV_per_atom": 51, "magnetic_order": "antiferromagnetic"}, "notes_on_the_results": {"notes": ["In the calculated order, spins are opposed in 2/3 of the Ru–Ru pairs at 5.24 Å and in all at 5.36 Å. The real crystal's pattern can be another.", "It isn't an altermagnet, since a translation takes one spin's atoms to the other's, which makes the two spins' bands the same at every k-point. None of the orders that were searched is one.", "The remaining notes are on the crystal's structure and ground state.", "A non-collinear magnetic order, of which none was calculated, is likely to be lower.", "Without a U, the gap in r²SCAN of a compound with moments on an open d shell can be several times too narrow."]}}